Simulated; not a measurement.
{"formula": "BaMgBiI", "space_group": "R-3m", "property": "refractive index and optical absorption", "method": {"name": "r²SCAN+rVV10 by independent particles, moved to HSE06's gap, without excitons, local fields, phonons or spin–orbit coupling", "program": "dft", "known_error": "In our tests on 54 crystals with direct gaps over 1.2 eV, it missed the refractive index measured below the gap by 3% on average, while Abbe numbers were about a quarter too high, and absorption near the edge was often only half the measured."}, "notes": ["Local fields would lower the index and the absorption most for light polarised perpendicular to its layers. In our tests on four layered semiconductors, that index less the one within the layers was 0.2 to 0.6 too high, so a large birefringence may be half the real one, and a small one many times too small or of the wrong sign. If p, d or f levels of Bi and I form a band edge, spin–orbit coupling mixes them, which can brighten a weak or forbidden transition, though not one that parity forbids, and can shrink the spread between polarisations.", "The onsets share the error of HSE06's gap. In our tests on 56 compounds of Tl, Pb or Bi, HSE06 without spin–orbit coupling missed the measured gap by 0.5 eV on average, and was usually too wide.", "The remaining notes are on the crystal's structure and ground state.", "Without spin–orbit coupling, the gap in r²SCAN+rVV10 of a compound of Pb, Bi or Po can be far wider than the real one, as it is in PbTe and Bi₂Te₃.", "With spin–orbit coupling a gap in r²SCAN+rVV10 is usually too narrow, so it needn't be nearer the real one than the gap without."], "caution": "Some of these results are doubtful; see the notes after them.", "structure": {"cell": {"a": 4.913, "c": 45.726}, "sites": [["Ba", "6c", 0, 0, 0.09], ["Mg", "6c", 0, 0, 0.3113], ["Bi", "6c", 0, 0, 0.3757], ["I", "6c", 0, 0, 0.2019]], "relaxed_in": "r²SCAN+rVV10", "starting_structure": "a calculated one from the Alexandria database"}, "values": {"refractive_index_at_long_wavelengths": 2.66, "electronic_permittivity": 7.07, "refractive_index_at_589_nm": 3.34, "refractive_index_at_589_nm_by_polarisation": {"across c": 3.47, "along c": 3.05}, "birefringence_at_long_wavelengths": 0.078, "birefringence_at_589_nm": 0.426, "abbe_number": null, "onset_of_direct_absorption_at_1_per_μm_eV": 1.96, "onset_above_band_gap_eV": 0.23, "onset_of_direct_absorption_at_10_per_μm_eV": 2.45, "direct_absorption_at_589_nm_per_μm": 3.4, "efficiency_of_an_ideal_solar_cell_0.5_μm_thick_by_direct_absorption_percent": 20.4}, "ground_state": {"method": "r²SCAN+rVV10", "program": "dft", "energy_above_hull_meV_per_atom": 46, "magnetic_order": "none"}, "notes_on_the_results": {"notes": ["Every transition is moved up by 0.08 eV, which makes the least direct gap 1.74 eV, as in HSE06. That is also its band gap, to within 0.02 eV.", "The transition across r²SCAN+rVV10's least direct gap, at Γ, is forbidden or nearly so: its Kane energy 2|p|²/m is under 0.01 eV. The first transition at that point whose mean Kane energy is 1 eV or more lies 0.19 eV higher.", "Some polarisation reaches 1 per μm at 1.95 eV, and at 2.34 eV all of them do, a spread of 0.40 eV. By axis, it is first reached at 1.95 eV across c and 2.34 eV along c.", "Up to 9 eV, the mean ε₂, smoothed by 0.1 eV, has peaks of 14 at 3.0 eV and 9.5 at 4.6 eV.", "Light of 589 nm lies above the direct gap, so the index there is the real part of a complex one, which we haven't tested and which can change fast with the wavelength. The mean index rises by 0.4521 from 656 to 486 nm, for an Abbe number of 5.2, which doesn't count, since the crystal absorbs at or near those wavelengths.", "Sunlight (AM1.5G) offers 21.7 mA/cm² above the band gap of 1.73 eV, of which a film 500 nm thick on a mirror, with no reflection at its front, absorbs 15.6. With only the radiative loss of a perfect absorber with that gap, a film's efficiency would be 20.4%.", "Spin–orbit coupling, which is left out, narrows the least direct gap by 0.58 eV, and may move the onsets by as much. The absorption at 589 nm could then be much stronger. A solar cell's efficiency could be far from this one."]}, "run_times": {"this_property": ["HSE06 single point with band energies (8 atoms, 49 k-points, bands at 3 k-points): 33 s on 16 vCPUs (Intel Xeon).", "r²SCAN+rVV10 single point with independent-particle optics (8 atoms, 64 k-points, 116 bands, k·p interpolation between the k-points): 24 s on 4 vCPUs (AMD EPYC).", "r²SCAN+rVV10 single point with independent-particle optics (8 atoms, 64 k-points, 1 k-point for the optics, 28 empty bands): 17 s on 4 vCPUs (AMD EPYC).", "Together these used 12 vCPU-minutes."]}}